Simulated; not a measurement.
{"formula": "CaLa3Ge2", "space_group": "Pmc2_1", "property": "relaxed structure and formation energy", "method": {"name": "r²SCAN", "program": "dft", "known_error": "On alloys and other crystals with few anions or none in our tests, it missed measured formation enthalpies by 0.05 eV per atom and volumes by 1.5% on average. Its competing phases and elements may have used any of our builds. Put on one zero, their energies agreed within 0.13 meV per atom in nine of ten, but about one magnetic run in fifty ended in another state."}, "notes": ["A learned potential took the relaxation's first steps, and DFT finished it. No distortion of lower symmetry was looked for, except any that an order of spins or orbitals brings, so the crystal may be unstable against one.", "The hull is built from a list of measured and predicted phases of these elements, in the same method. Most of those were relaxed by a learned potential and then loosely by DFT, which in a few left the potential's cell as it was.", "The states at the Fermi level are averaged over about 0.1 eV.", "A label such as La1 counts that element's sites, in the structure's order.", "The formation energy is relative to fcc Ca, double hcp La and diamond Ge.", "Our list of phases has no other structure of this formula, so none was compared.", "r²SCAN can give a metal moments that are too large, or that the real one lacks, and can choose the wrong order."], "caution": "Some of these results are doubtful; see the notes after them.", "values": {"formation_energy_eV_per_atom": -0.682, "energy_above_hull_meV_per_atom": 78, "cohesive_energy_eV_per_atom": 4.29, "band_gap_eV": 0.0, "states_at_fermi_level_per_eV_per_atom": 0.46, "unenhanced_sommerfeld_coefficient_mJ_per_K2_per_mol_of_atoms": 1.08, "density_g_per_cm3": 5.55, "volume_Å3_per_atom": 30.05, "magnetic_order": "ferromagnetic", "kind_of_order_is_decided_in_this_method": false, "net_moment_μB_per_formula_unit": 2.86, "dimensions_of_bonding": 3, "is_polar": true, "nearest_neighbours_Å": {"La–Ge": 3.06, "Ca–Ge": 3.19}, "neighbours": {"Ca": "5 Ge (2 at 3.19, 1 at 3.24 and 2 at 3.58 Å) and 6 La at 3.60 to 3.93 Å", "La1": "4 Ge (2 at 3.15, 1 at 3.17 and 1 at 3.28 Å), 6 La (2 at 3.52, 2 at 3.53 and 2 at 3.79 Å) and 2 Ca at 3.82 and 3.93 Å", "La2": "4 Ge (1 at 3.06 and 3 at 3.20 Å), 4 La (2 at 3.52, 1 at 3.97 and 1 at 4.00 Å) and 4 Ca (2 at 3.60 and 2 at 3.69 Å)", "La3": "5 Ge (2 at 3.24, 1 at 3.26 and 2 at 3.57 Å) and 6 La at 3.53 to 4.00 Å", "Ge1": "8 La at 3.17 to 3.57 Å and 1 Ca at 3.24 Å", "Ge2": "5 La at 3.06 to 3.26 Å and 4 Ca (2 at 3.19 and 2 at 3.58 Å)"}, "lowest_mixture_of_other_formulas": [{"formula": "La4Ge3", "space_group": "I-43d", "share_of_atoms": 0.648, "formation_energy_eV_per_atom": -0.974, "structure_is_by_analogy": true}, {"formula": "La7Ge3", "space_group": "P6_3mc", "share_of_atoms": 0.185, "formation_energy_eV_per_atom": -0.696, "structure_is_from": "Alexandria"}, {"formula": "Ca", "share_of_atoms": 0.167}], "energy_above_that_mixture_meV_per_atom": 78}, "structure": {"cell": {"a": 4.739, "b": 9.801, "c": 7.762}, "sites": [["Ca", "2a", 0, 0.0762, 0], ["La", "2a", 0, 0.3148, 0.3894], ["La", "2b", 0.5, 0.1765, 0.6748], ["La", "2b", 0.5, 0.4255, 0.0825], ["Ge", "2a", 0, 0.3686, 0.8067], ["Ge", "2b", 0.5, 0.1267, 0.2672]], "relaxed_in": "r²SCAN", "before_relaxation": {"source": "a calculated one from the Alexandria database", "space_group": "Pmc2_1", "cell": {"a": 4.748, "b": 9.736, "c": 7.776}, "sites": [["Ca", "2a", 0, 0.0771, 0], ["La", "2a", 0, 0.317, 0.3874], ["La", "2b", 0.5, 0.1769, 0.6732], ["La", "2b", 0.5, 0.4256, 0.0774], ["Ge", "2a", 0, 0.3685, 0.8002], ["Ge", "2b", 0.5, 0.1274, 0.2687]]}}, "notes_on_the_results": {"notes": ["The magnetic order is undecided, since the lowest states are too close to rank with confidence."]}, "run_times": {"relaxation_and_ground_state": ["The learned potential PET-MAD, first guess at the structure, which DFT may not use (12 atoms): 14 s on 4 vCPUs (AMD EPYC).", "r²SCAN single point, 2 runs (12 atoms): 39 s (120 k-points, light settings) and 61 s (45 k-points, spin-polarised) on 4 vCPUs (Intel Xeon).", "r²SCAN single point, 49 runs (spin-polarised): from 18 s (12 atoms, 120 k-points, light settings) to 2.2 min (24 atoms, 72 k-points, light settings) on 16 vCPUs, summing to 49 min.", "r²SCAN relaxation, 3 runs (spin-polarised): from 61 s (12 atoms, 108 k-points, 7 steps) to 3.9 min (24 atoms, 56 k-points, 6 steps) on 16 vCPUs (Intel Xeon), summing to 7.1 min.", "r²SCAN single point with band energies (12 atoms, 240 k-points, bands at 137 k-points, spin-polarised): 3.5 min on 16 vCPUs (Intel Xeon).", "Together these used 16 vCPU-hours."]}}